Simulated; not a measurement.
{"formula": "Zn3ScAlO6", "space_group": "R3m", "property": "electric field gradients and quadrupole couplings", "method": {"name": "r²SCAN", "program": "dft", "known_error": "In our tests on 74 crystals, 83 quadrupole couplings of various elements lay typically 10% from the measured ones, and within 25% four times in five, though small ones can be far off."}, "notes": ["The gradients are for atoms at rest. Vzz is the tensor's principal value of largest size. A coupling is the size of eQVzz/h, for the isotope's tabulated quadrupole moment Q (Stone, IAEA, INDC(NDS)-0833, 2021). A site's number counts its element's sites in the structure's order.", "The remaining notes are on the crystal's structure and ground state.", "The gap in r²SCAN is typically 20 to 30% too narrow, by our tests."], "values": {"sites": {"Zn1": {"Vzz_1e21_V_per_m2": -0.29, "asymmetry": 0.0, "isotope": "67Zn", "quadrupole_coupling_size_MHz": 0.853, "highest_NQR_line_MHz": 0.256}, "Zn2": {"Vzz_1e21_V_per_m2": -0.54, "asymmetry": 0.0, "isotope": "67Zn", "quadrupole_coupling_size_MHz": 1.6, "highest_NQR_line_MHz": 0.479}, "Zn3": {"Vzz_1e21_V_per_m2": 0.29, "asymmetry": 0.0, "isotope": "67Zn", "quadrupole_coupling_size_MHz": 0.848, "highest_NQR_line_MHz": 0.254}, "Sc": {"Vzz_1e21_V_per_m2": 3.69, "asymmetry": 0.0, "isotope": "45Sc", "quadrupole_coupling_size_MHz": 19.6, "highest_NQR_line_MHz": 4.21}, "Al": {"Vzz_1e21_V_per_m2": -2.04, "asymmetry": 0.0, "Vzz_axis": "along c (towards a neighbouring O)", "isotope": "27Al", "quadrupole_coupling_size_MHz": 7.24, "highest_NQR_line_MHz": 2.17}, "O1": {"Vzz_1e21_V_per_m2": -8.5, "asymmetry": 0.0, "isotope": "17O", "quadrupole_coupling_size_MHz": 5.26, "highest_NQR_line_MHz": 1.58}, "O2": {"Vzz_1e21_V_per_m2": 0.089, "asymmetry": 0.0, "isotope": "17O", "quadrupole_coupling_size_MHz": 0.055, "highest_NQR_line_MHz": 0.017}, "O3": {"Vzz_1e21_V_per_m2": -0.049, "asymmetry": 0.0, "isotope": "17O", "quadrupole_coupling_size_MHz": 0.03, "highest_NQR_line_MHz": 0.009}, "O4": {"Vzz_1e21_V_per_m2": 0.08, "asymmetry": 0.0, "isotope": "17O", "quadrupole_coupling_size_MHz": 0.05, "highest_NQR_line_MHz": 0.015}, "O5": {"Vzz_1e21_V_per_m2": 3.33, "asymmetry": 0.0, "isotope": "17O", "quadrupole_coupling_size_MHz": 2.06, "highest_NQR_line_MHz": 0.618}, "O6": {"Vzz_1e21_V_per_m2": 3.38, "asymmetry": 0.0, "isotope": "17O", "quadrupole_coupling_size_MHz": 2.09, "highest_NQR_line_MHz": 0.628}}}, "structure": {"cell": {"a": 3.216, "c": 41.128}, "sites": [["Zn", "3a", 0, 0, 0], ["Zn", "3a", 0, 0, 0.1242], ["Zn", "3a", 0, 0, 0.5213], ["Sc", "3a", 0, 0, 0.2607], ["Al", "3a", 0, 0, 0.3954], ["O", "3a", 0, 0, 0.0621], ["O", "3a", 0, 0, 0.172], ["O", "3a", 0, 0, 0.3495], ["O", "3a", 0, 0, 0.4413], ["O", "3a", 0, 0, 0.5689], ["O", "3a", 0, 0, 0.9525]], "relaxed_in": "r²SCAN", "starting_structure": "a calculated one, made by putting other elements into a structure from the Materials Project or the Crystallography Open Database and relaxing it with the learned potential PET-OMat"}, "ground_state": {"method": "r²SCAN", "program": "dft", "energy_above_hull_meV_per_atom": 38, "magnetic_order": "none"}, "notes_on_the_results": {"notes": ["By Löwdin's projections, Al's p orbital along the axis of Vzz holds 0.46 electrons, and the two across it 0.40 each on average. These counts move charge from anions to cations, so they compare only between sites with like neighbours, and to about 0.03 electron. In our tests an imbalance of under 0.2 electron followed the gradient poorly."]}, "run_times": {"this_property": ["r²SCAN single point with electric field gradients (11 atoms, 361 k-points): 20 s on 4 vCPUs (AMD EPYC).", "r²SCAN single point (11 atoms, 361 k-points): 28 s on 4 vCPUs (AMD EPYC).", "Together these used 3.2 vCPU-minutes."]}}